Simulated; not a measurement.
{"material": "amorphous Ge₂₆Se₅₂Te₂₂", "nominal_atomic_percent": {"Ge": 26.0, "Se": 52.0, "Te": 22.0}, "how_its_cells_were_made": "A learned potential (a NEP) cooled 6 melts of about 100 atoms (starting temperature 1200 K) at 0.7 K/ps, under 0.3 GPa, and another, PET-MAD, annealed them. VASP, in r²SCAN+rVV10 without spin, then relaxed each glass's atoms and volume at 0 K. The melts were cooled under a load, which was chosen to bring six trial glasses near their measured densities. So fast a quench leaves more disorder than a real glass has, and the composition may really crystallise or unmix.", "cell": "Number 4 of 6. One cell's values scatter about the glass's.", "atoms_in_the_cell": {"Ge": 26, "Se": 52, "Te": 22}, "structure": {"method": "A learned potential's quench, last relaxed in r²SCAN+rVV10 by our DFT code.", "cubic_cell_side_angstrom": 14.844, "positions_angstrom": {"Ge": [[13.56, 3.42, 1.2], [12.66, 1.35, 8.18], [3.12, 3.48, 6.15], [5.72, 11.53, 6.96], [1.46, 1.93, 8.32], [5.15, 1.35, 0.8], [0.46, 10.02, 4.5], [7.34, 4.48, 12.59], [7.72, 9.51, 8.27], [13.55, 5.05, 12.79], [0.34, 12.13, 13.33], [6.57, 4.55, 9.68], [7.46, 7.75, 0.31], [2.98, 12.55, 4.55], [2.78, 13.13, 8.28], [12.83, 7.28, 10.05], [12.34, 10.1, 3.53], [7.49, 0.73, 12.97], [12.2, 12.98, 12.64], [6.65, 3.95, 6.75], [1.65, 3.02, 0.68], [13.9, 9.52, 11.89], [8.41, 0.28, 1.64], [3.34, 11.15, 11.77], [6.57, 9.71, 11.81], [10.1, 14.84, 10.24]], "Se": [[4.9, 11.16, 4.78], [5.2, 3.02, 5.12], [5.7, 8.23, 1.86], [0.16, 9.82, 13.98], [1.55, 1.69, 5.95], [5.27, 3.92, 11.54], [8.09, 11.57, 7.08], [7.12, 2.26, 1.78], [7.01, 2.5, 8.58], [10.37, 9.97, 4.78], [3.01, 3.74, 8.52], [1.85, 14.82, 9.65], [14.09, 8.45, 3.23], [12.24, 5.11, 10.76], [14.29, 2.69, 9.33], [1.84, 11.2, 2.95], [13.72, 13.61, 14.4], [8.52, 9.67, 10.52], [0.25, 7.88, 10.65], [14.04, 11.91, 11.17], [5.63, 5.8, 7.91], [6.52, 5.66, 14.49], [7.33, 9.87, 14.06], [13.21, 13.9, 8.58], [9.07, 7.72, 7.64], [1.43, 12.85, 6.34], [12.35, 10.6, 1.27], [11.69, 8.9, 11.43], [7.8, 14.49, 10.84], [7.73, 13.82, 14.6], [1.74, 2.71, 13.14], [12.89, 3.0, 13.75], [5.05, 13.6, 7.89], [10.47, 1.94, 8.91], [8.27, 13.74, 3.53], [8.63, 4.49, 5.69], [0.14, 1.54, 1.78], [4.46, 14.05, 1.51], [0.49, 5.03, 1.22], [2.17, 5.17, 4.73], [12.8, 6.78, 14.27], [5.11, 7.91, 11.43], [1.55, 9.03, 6.39], [13.49, 11.45, 5.13], [3.82, 3.14, 1.64], [8.87, 2.67, 13.15], [2.53, 12.89, 13.21], [8.34, 5.7, 10.82], [5.35, 9.5, 8.14], [5.57, 11.85, 11.5], [5.16, 1.19, 13.26], [11.66, 0.34, 11.98]], "Te": [[12.7, 2.04, 5.66], [10.09, 0.33, 4.86], [5.85, 5.98, 3.15], [0.08, 6.88, 6.67], [10.9, 0.96, 1.02], [10.34, 6.11, 14.02], [2.19, 10.89, 9.46], [3.18, 8.79, 12.88], [12.01, 14.35, 3.11], [8.18, 9.61, 3.42], [9.68, 7.64, 1.58], [10.24, 11.34, 13.11], [3.88, 7.03, 4.85], [1.3, 5.06, 12.3], [12.49, 7.87, 7.53], [8.02, 7.05, 5.23], [12.52, 4.64, 6.78], [10.27, 12.05, 0.88], [11.39, 3.74, 2.72], [10.91, 12.83, 8.78], [3.31, 0.08, 3.64], [11.7, 5.88, 4.38]]}}, "density": {"method": "The volume that VASP's r²SCAN+rVV10 gave after the learned potential's quench.", "known_error": "It was about 4% under the measured density in 32 chalcogenide glasses and films.", "g_per_cm3": 4.47}, "thermal_conductivity": {"method": "Calculated by the harmonic theory of Allen and Feldman, in r²SCAN+rVV10 without spin, by our plane-wave PAW DFT code. That relaxed the cell's atoms again at its volume, to 0.003 eV/Å, and found its force constants by perturbation theory, at 300 eV and Γ. They were interpolated to 4×4×4 wavevectors, with the long-ranged forces of the Born charges. A mode's diffusivity sums its couplings to the others by the heat flux, and we gave that sum's delta function a Gaussian's standard deviation of 0.36 meV, which is four spacings of the lower half of the modes. The modes have Bose–Einstein statistics, and the structure is frozen at every temperature. Anharmonicity, the long free paths of sound waves, any electrons' heat and a film's interfaces are left out.", "known_error": "It usually reads low, and it failed its check on changes. For about 35 chalcogenide glasses and films at room temperature, it gave a median of about 0.75 of the measured value, and 0.6 to 1.15 for eight in ten. Most bulk selenides read about 0.7, as did Ge₂Sb₂Te₅, the best-measured film, while one laboratory's films and two Te-rich glasses mostly read high. It followed the changes among bulk Ge–Ga–Se glasses, but among like tellurides it did worse than assuming none. Other temperatures are unchecked, and many such glasses soften or crystallise below 600 K.", "at_300_k_w_per_m_k": 0.136, "along_x_y_and_z_at_300_k_w_per_m_k": [0.151, 0.118, 0.139], "by_temperature_w_per_m_k": {"100 K": 0.123, "150 K": 0.13, "200 K": 0.134, "250 K": 0.135, "300 K": 0.136, "400 K": 0.137, "500 K": 0.138, "600 K": 0.138}}, "dielectric_response": {"method": "Perturbation theory in r²SCAN+rVV10 by our DFT code, on one shifted k-point, with the ions' part from the harmonic modes at Γ. One soft mode can dominate that part in a cell.", "known_error": "These weren't checked against measurements, and defect levels in a quenched cell's gap can inflate them. In 99 chalcogenide cells the electronic constant was a median 6% above that of a method in VASP, and the static one 9%. In this cell, the program warned that the k-points may be too few for this response.", "electronic_dielectric_constant": 7.81, "static_dielectric_constant": 12.6, "mean_born_charges_e": {"Ge": 2.42, "Se": -1.31, "Te": 0.23}}, "run_times": ["r²SCAN+rVV10 relaxation, perturbation theory with a field and Allen–Feldman sums in our DFT code (100 atoms): 5,536 s on 16 vCPUs (Intel Xeon)."]}